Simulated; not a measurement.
{"step": "B2* → 2 B*", "face": "NiSi(111)", "about": "Part of a survey of atoms and small clusters of C, B, Si and P, some with N or O, which a precursor or co-reactant might leave in the thermal atomic layer deposition of NiSi on itself. The slab was cut from the crystal at rev-vdW-DF2's lattice (a = 5.156, b = 3.364, c = 5.600 Å), and is 8.2 Å thick, with its lowest 57% of atoms held and Ni and Si outermost. In rev-vdW-DF2 it had the lowest surface energy, by only 1 to 3%, of 39 endings of 9 low-index faces that aren't polar, each in its smallest cell, at chemical potentials midway between those of the film's equilibria with its two neighbouring solids. In rev-vdW-DF2's tests of this slab with Cl, CO and an adatom, a finer k-mesh than the energies' moved an energy of adsorption by up to 0.01 eV (0.8%), a wider cell (where the site was the same) by 0.009 eV (0.7%), and more held layers by 0.03 eV (2.3%), where the percentages are of those energies' mean size.", "method": "Plane-wave PAW DFT in our DFT code. rev-vdW-DF2 made the structures and vibrations, from starts that learned potentials proposed, and r²SCAN+rVV10, optB88-vdW and RPBE are single points on those structures. optB88-vdW is close kin to rev-vdW-DF2, so their agreement shows little, and RPBE has no dispersion, so it binds large fragments too weakly. A star marks what is adsorbed. Each fragment is alone in its cell on a clean face, where a film that grows is crowded and rough. Energies are electronic, with no zero-point energy unless they say so. The slab is Ni42Si48, with its lowest 51 atoms held, in a cell of 1.16 nm² by 22.5 Å, with a dipole correction. Its k-mesh is 2×2 shifted for structures and 3×3 shifted for energies, which are extrapolated from a Gaussian smearing of 0.2 eV. Each energy had a search for lower electronic states. rev-vdW-DF2's also tested for a magnet, and the other methods have spin only where it found one. Wavenumbers are with the slab held still, so by the reduced mass the stretch of a bond to one of its atoms is too low, by up to about half where that atom is much the lighter. Reactants and products are each at their lowest found, and apart, from runs that aren't among those timed here. Atoms count as bonded within 1.22 times the sum of their covalent radii plus 0.1 Å, and hollows of different stacking aren't told apart.", "search": "The learned potential PET-MAD began 18 scans and 40 guesses with the bonds half made, and refined the lowest, which it also tried at 24 other places. Another learned potential climbed from 32 copies of the lowest tops. DFT tried 2 of the lowest paths, and a lower one may exist. Moves between sites and conformers are taken to be faster than the step. One calculator jumped between all these structures, which is the likely cause of any warning on its trajectory's energy.", "known_errors": ["Against 15 barriers of small molecules on Ru, Rh, Ir and NiAl, derived from measurements (three are those of functionals that match molecular beams, one of them RPBE), the mean absolute error was 0.41 eV (46% of the mean size) in rev-vdW-DF2, 0.50 (55%) in r²SCAN+rVV10, 0.35 (39%) in optB88-vdW and 0.16 (18%) in RPBE. On average rev-vdW-DF2 put the 7 from the gas 0.56 eV (77%) too low, the 5 splittings on the surface 0.29 eV (31%) too low and the 3 recombinations 0.28 eV (22%) too high. In rev-vdW-DF2, 29 differences between them of over 0.2 eV (0.87 on average) were 58% off, and 86% had the right sign. So rev-vdW-DF2 missed our pass mark (0.2 eV and 25%, with differences under 50% off and 85% right in sign). RPBE met it. Trends between faces are barely tested. No measured case had a halogen, a precursor or a large ligand, or was on Mo or a silicide.", "No measured case had B, Si, P, a bare cluster or a C–C scission, and the error in an energy of formation grows with each atom.", "A random 162 steps were searched again on PET-MAD alone, about three times as hard and from another seed. In rev-vdW-DF2 its top was over 0.1 eV lower (about 14% of a typical barrier) in 24, and that much higher in 11. Only 10 of the lower ones were converged saddles that lead to the products, and those were at most 0.5 eV lower.", "As a test of the program alone, VASP made r²SCAN+rVV10 single points on the same structures for 1099 steps of smaller fragments without spin. Its barriers differed from our DFT code's by a mean 0.004 eV (0.6% of their mean size), and by at most 0.03."], "outcome": "The top is a saddle that was converged on DFT's forces, with a negative curvature along its mode. DFT relaxations from its two sides gave the structures before and after it. Those could stop at 0.05 eV/Å, so either may be a shelf and no true minimum.", "top_above_the_reactants_eV": {"rev-vdW-DF2": 0.49, "r²SCAN+rVV10": 0.43, "optB88-vdW": 0.58, "RPBE": 0.46, "range": "0.15 eV, 31% of their mean size (0.15 eV without RPBE)"}, "reaction_energy_eV": {"rev-vdW-DF2": -0.63, "r²SCAN+rVV10": -0.68, "optB88-vdW": -0.57, "RPBE": -0.7, "range": "0.13 eV, 20% of their mean size (0.11 eV without RPBE)", "signs": "agree"}, "rates": {"about": "By transition-state theory, at kT/h over the highest in free energy of the top and the two sides, with no tunnelling, diffusion or count of equivalent paths. Where two fragments meet, a constant is per site, and is to be multiplied by both coverages. The adsorbate's atoms vibrate harmonically on a rigid slab, with imaginary modes and those under 50 cm⁻¹ raised to that, which understates the entropy of what is loosely bound.", "°C": [200, 300, 400], "forward": {"rev-vdW-DF2_zero_point_change_to_the_top_eV": -0.02, "rev-vdW-DF2_prefactor_over_the_top_at_300_°C_per_s": "4.2e+12", "log10_rate_constant_per_s": {"rev-vdW-DF2": [7.6, 8.5, 9.1], "r²SCAN+rVV10": [8.2, 9.0, 9.5], "optB88-vdW": [6.6, 7.7, 8.4], "RPBE": [7.9, 8.7, 9.3], "range": [1.6, 1.3, 1.1], "range_without_RPBE": [1.6, 1.3, 1.1]}}, "backward": {"rev-vdW-DF2_zero_point_change_to_the_top_eV": -0.01, "rev-vdW-DF2_prefactor_over_the_top_at_300_°C_per_s": "5.1e+12", "log10_rate_constant_per_s": {"rev-vdW-DF2": [0.9, 3.0, 4.4], "r²SCAN+rVV10": [0.9, 3.0, 4.4], "optB88-vdW": [0.5, 2.7, 4.2], "RPBE": [0.4, 2.6, 4.1], "range": [0.5, 0.4, 0.3], "range_without_RPBE": [0.4, 0.3, 0.2]}}}, "in_rev-vdW-DF2": {"apart": {"B2*": "B to 2 Ni and 3 Si; B to 1 Ni and 3 Si", "B*": "B to 3 Ni and 3 Si"}, "along_the_path": {"before": {"eV_against_the_top_on_the_structures_mesh": -0.28, "parting_B1–B2_Å": 1.79, "bonded": "B to 2 Ni and 3 Si (×2)"}, "top": {"eV_against_the_top_on_the_structures_mesh": 0.0, "parting_B1–B2_Å": 2.5, "bonded": "B to 2 Ni and 3 Si; B to 3 Ni and 2 Si"}, "after": {"eV_against_the_top_on_the_structures_mesh": -0.08, "parting_B1–B2_Å": 2.98, "bonded": "B to 2 Ni and 3 Si; B to 4 Ni and 4 Si"}}, "at_the_top": {"bonds_to_the_slab_Å": {"B1–Si(s)": [1.98, 1.99, 2.02], "B1–Ni(s)": [2.23, 2.26], "B2–Ni(s)": [2.04, 2.07, 2.1], "B2–Si(s)": [2.04, 2.11]}, "bader_charge_e": -2.09, "bader_charges_e": {"B1": -1.4, "B2": -0.69}, "work_function_eV": {"clean": 4.92, "with_it": 4.83}, "d_band_centre_of_the_bonded_atoms_when_clean_eV": -2.11, "largest_move_of_a_slab_atom_Å": 0.59, "wavenumbers_cm-1": "69 354 464 499 618 651", "structure_Å": "B1 0.00 0.00 0.57; B2 -1.15 1.83 -0.68; Ni(s) -0.05 0.35 -1.63; Si(s) -1.98 0.22 0.25; Si(s) -0.20 -1.77 -0.31; Ni(s) 1.90 -0.93 -0.21; Si(s) 1.39 1.36 0.17; Ni(s) 0.43 2.94 -1.34; Si(s) -1.54 3.90 -0.68; Ni(s) -3.18 2.15 -0.30"}}, "doubts": ["Some of these results are doubtful; see the notes after them."], "notes_on_the_results": {"doubts": ["On a rigid slab the saddle has no imaginary mode, so its lowest one is left out of the rates."]}, "run_times": ["a search for a fragment's poses with the learned potential PET-MAD (92 atoms): 141 s on 16 vCPUs (AMD EPYC).", "a search for a step's saddles with the learned potential PET-MAD (92 atoms): 462 s on 16 vCPUs (AMD EPYC).", "rev-vdW-DF2 search for a saddle and its ends in our DFT code, with the learned potential PET-MAD choosing the steps (92 atoms): 424 s on 16 vCPUs (AMD EPYC).", "rev-vdW-DF2 relaxation of a slab in our DFT code (90 atoms): 40 s on 16 vCPUs (AMD EPYC).", "rev-vdW-DF2 single point on a slab in our DFT code, with a search for lower electronic states, 3 runs (90 to 92 atoms): 17 to 387 s each on 16 vCPUs (AMD EPYC, Intel Xeon).", "r²SCAN+rVV10 single point on a slab in our DFT code, with a search for lower electronic states, 2 runs (90 to 92 atoms): 106 to 121 s each on 16 vCPUs (AMD EPYC).", "optB88-vdW single point on a slab in our DFT code, with a search for lower electronic states, 2 runs (90 to 92 atoms): 37 to 48 s each on 16 vCPUs (AMD EPYC).", "RPBE single point on a slab in our DFT code, with a search for lower electronic states, 2 runs (90 to 92 atoms): 27 to 53 s each on 16 vCPUs (AMD EPYC, Intel Xeon).", "searches for saddles and their ends with a learned potential, and not DFT (92 atoms): 16 s on one shared H100.", "rev-vdW-DF2 force constants of an adsorbate by finite differences in our DFT code (92 atoms): 499 s on 16 vCPUs (Intel Xeon)."]}